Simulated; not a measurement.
{"formula": "MnFe4", "space_group": "I4/m", "property": "relaxed structure and formation energy", "method": {"name": "r²SCAN", "program": "dft", "known_error": "On magnetic metals in our tests, it missed measured formation enthalpies by 0.08 eV per atom and volumes by 2% on average. Its competing phases and elements may have used any of our builds. Put on one zero, their energies agreed within 0.13 meV per atom in nine of ten, but about one magnetic run in fifty ended in another state."}, "notes": ["The hull is built from a list of measured and predicted phases of these elements, in the same method. Most of those were relaxed by a learned potential and then loosely by DFT, which in a few left the potential's cell as it was.", "In our tests the cohesive energies of 22 transition metals missed by 0.4 eV per atom on average, and a compound carries its elements' errors in proportion.", "The states at the Fermi level are averaged over about 0.1 eV.", "The formation energy is relative to antiferromagnetic δ-Mn (lower in r²SCAN than its usual form) and ferromagnetic bcc Fe.", "r²SCAN puts the magnetic metals Cr, Fe and Co too low in energy beside many of their compounds, so one that has been made can seem unstable, most of all where that element is among its competing phases. In our tests, the formation energies of CoSb, Co₂P, Zr₂Co, HfCo₂, FeGe, FeSi and Cr₃Si lay about 0.1 to 0.2 eV per atom above measured ones, but those of Pt's alloys with Cr or Fe (CrPt₃, FePt, FePt₃ and Fe₃Pt) lay about as far below.", "r²SCAN can give a metal moments that are too large, or that the real one lacks, and can choose the wrong order."], "caution": "Some of these results are doubtful; see the notes after them.", "values": {"formation_energy_eV_per_atom": 0.084, "energy_above_hull_meV_per_atom": 84, "cohesive_energy_eV_per_atom": 4.29, "band_gap_eV": 0.0, "states_at_fermi_level_per_eV_per_atom": 0.76, "unenhanced_sommerfeld_coefficient_mJ_per_K2_per_mol_of_atoms": 1.8, "density_g_per_cm3": 7.47, "volume_Å3_per_atom": 12.37, "magnetic_order": "ferromagnetic", "kind_of_order_is_decided_in_this_method": true, "net_moment_μB_per_formula_unit": 14.26, "dimensions_of_bonding": 3, "is_polar": false, "nearest_neighbours_Å": {"Fe–Fe": 2.46, "Mn–Fe": 2.6}, "neighbours": {"Mn": "12 Fe (8 at 2.60 and 4 at 2.83 Å) and 2 Mn at 2.89 Å", "Fe": "9 Fe (6 at 2.46 to 2.49 and 3 at 2.87 to 2.89 Å) and 3 Mn (2 at 2.60 and 1 at 2.83 Å)"}, "lowest_mixture_of_other_formulas": [{"formula": "Fe", "share_of_atoms": 0.8}, {"formula": "Mn", "share_of_atoms": 0.2}], "energy_above_that_mixture_meV_per_atom": 84}, "structure": {"cell": {"a": 6.538, "c": 2.895}, "sites": [["Mn", "2a", 0, 0, 0], ["Fe", "8h", 0.1893, 0.3891, 0]], "relaxed_in": "r²SCAN", "before_relaxation": {"source": "a calculated one from the Alexandria database", "space_group": "I4/m", "cell": {"a": 5.642, "c": 3.516}, "sites": [["Mn", "2a", 0, 0, 0], ["Fe", "8h", 0.1986, 0.3959, 0]]}}, "notes_on_the_results": {"notes": ["DFT reaches this structure both by itself and after a learned potential has taken the relaxation's first steps. No distortion of lower symmetry was looked for, except any that an order of spins or orbitals brings, so the crystal may be unstable against one.", "The crystal's relaxation moved far from the starting structure.", "Another structure of this formula, one from the Materials Project in space group Fmmm, lies 2 meV per atom above the crystal, which counts as a tie, and its volume is about 2% smaller."]}, "run_times": {"relaxation_and_ground_state": ["The learned potential PET-OMat, first guess at the structure, which DFT may not use (5 atoms): 10 s on 4 vCPUs (AMD EPYC).", "r²SCAN single point, 31 runs (spin-polarised): from 6 s (5 atoms, 160 k-points) to 26 s (5 atoms, 1,372 k-points) on 4 vCPUs (AMD EPYC), summing to 7.5 min.", "r²SCAN single point, 17 runs (spin-polarised): from 7 s (10 atoms, 324 k-points, light settings) to 28 s (20 atoms, 512 k-points) on 16 vCPUs (AMD EPYC), summing to 3.0 min.", "r²SCAN relaxation, 17 runs (spin-polarised): from 5 s (5 atoms, 648 k-points, 2 steps) to 48 s (5 atoms, 648 k-points, 17 steps) on 16 vCPUs (AMD EPYC), summing to 4.2 min.", "r²SCAN relaxation, 2 runs (5 atoms, 256 k-points, spin-polarised): 13 s (2 steps) and 20 s (9 steps) on 4 vCPUs (AMD EPYC).", "r²SCAN single point with band energies (5 atoms, 1,536 k-points, bands at 550 k-points, spin-polarised): 15 s on 16 vCPUs (AMD EPYC).", "Together these used 2.5 vCPU-hours."]}}